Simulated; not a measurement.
{"title": "A matched pair for the selective deposition of Mo: MoO₂Cl₂, with Si(nPr)(OMe)₃ as the inhibitor, on Pt(111) and on HfO₂", "precursor": "MoO₂Cl₂ [dichlorodioxomolybdenum]", "inhibitor": "Si(nPr)(OMe)₃ [trimethoxy(propyl)silane]", "co-reactant": "H₂ [hydrogen]", "series": ["Selective deposition: MoO₂Cl₂ [dichlorodioxomolybdenum], after Si(nPr)(OMe)₃ [trimethoxy(propyl)silane], on two surfaces. The first is each member in turn, and the second is amorphous HfO₂ with 6.7 OH per nm²", "Selective deposition: MoO₂Cl₂ [dichlorodioxomolybdenum], after each inhibitor, on two surfaces. The first is bare Pt(111), and the second is amorphous HfO₂ with 6.7 OH per nm²"], "method": "Plane-wave PAW DFT, on periodic slabs. Learned potentials quenched any glass and proposed the poses and paths, and r²SCAN+rVV10 refined the lowest, so it gives the structures, bond lengths and charges. The other functionals' energies are single points on those structures, with hybrids only where the slab has a gap. A lower pose or path may exist, and only a few sorts of first reaction were searched. On a layer those were up to three sorts at what is left of the surface, and one attack on the inhibitor.", "known_errors": "Such calculations failed our test of whether they predict a measured selectivity. A kinetic rule, which we fixed beforehand, turned their energies into a call of growth on one surface, on the other, or with no selectivity. It was right for 22 of 50 published cases (44%), where always saying “no selectivity” is right for 25. Of the 25 selective cases it got 6 and had 3 backwards, and it called 9 of the other 25 selective. Where all the functionals agreed it was right for 19 of 38. On 24 further cases it got 11, as does that same guess. This tests the slabs, the energies and that rule together, and says nothing of any one energy's accuracy. The simpler comparisons of rates that are given here weren't tested themselves, and neither they nor the methods' agreement should be read as a forecast of whether or where a film grows. Each surface is one small, ideal patch, which is taken to stay as it is. A rate is that of the most reactive site that was found, however scarce, so a face with few such sites can seem as reactive as one with many. Steps, grain boundaries, dirt, later reactions, the precursor's decomposition in the gas and the growth of nuclei are left out, so a ratio of first steps' rates isn't a film's selectivity. This method's transition states missed our check against measurements: r²SCAN+rVV10 put 18 of 19, mostly of small molecules on silicon and metals, lower against the gas than experiments do, and was off by 0.38 eV on average (76% of their mean size, or 3.7 decades in a rate at 250 °C), and rev-vdW-DF2 by 0.30 eV (59%). A second check judged r²SCAN+rVV10's mean errors by pass marks that we fixed beforehand. Its measurements are mostly of small molecules, and its desorptions mostly of weakly bound ones, near 200 K. The 55 free-energy barriers to desorption from metals were 22% off, mostly too high, which passes, but is no better than guessing one value for all (rev-vdW-DF2 was 30% off, mostly too low, and misses). Without Au and Ag r²SCAN+rVV10's error is 32%, which would miss. The 31 on bare oxides and graphite were 18% off, which passes (rev-vdW-DF2 was 29% off, and misses). The 20 prefactors of desorption were 1.5 decades off, mostly too high, which only just passes, but is no better than guessing one value for all. The 16 free-energy barriers to a first reaction on metals were 26% off, mostly too low, which misses (rev-vdW-DF2 was 26% off, mostly too low, and misses). The 14 free-energy barriers to a layer's decomposition on metals were 51% off, mostly too high, which misses, and is no better than guessing one value for all (rev-vdW-DF2 was 50% off, and misses). The worst was four times too high, in a perfect layer that left its fragments no free site, and 3 more layers gave no value. The 10 chances that a precursor reacts at a collision were 4.2 decades off, too high in 8, which misses, and is no better than guessing one value for all (rev-vdW-DF2 was 4.0 decades off, too high in 8, and misses). About half of those references are our estimates from the dose that saturates a face, whereas the calculation is for its best site. The 12 chances that H₂ or CH₄ reacts at a collision with a metal were 1.6 decades off, too high in 12, which passes (rev-vdW-DF2 was 1.0 decades off, too high in 10, and passes). The 43 full layers' densities were 27% off, which misses. On metals the outcome was right for 42 of 43 molecules that react on heating, and 18 of 27 that leave whole, which misses. Another 5 of its slowest cases hadn't ended. No rate was checked for a precursor of Mo, Ru or Hf, on a native oxide, or for any precursor on a layer.", "definitions": "Energies are electronic ones, in eV, with no zero-point term. A binding energy, a top and a reaction energy count from the surface and the molecule apart, and are negative where they lie lower. A reaction's top is its highest saddle, or what stands in for one, and its products may lie higher still. Its barrier is that top above the whole molecule's bound state, as it's given. No barrier was searched between that state and the gas or a path's start, so the desorption barrier is taken as the binding's size. A reaction's values are those of the site where its path was followed, and its product may lie lower at another. A table of the fastest reaction's rates takes each method's own fastest at each temperature. But on a layer each reaction's way in from the gas was followed too, and gives the top where it's the harder step. A layer's loss counts from the intact layer, with any co-reactant apart. It's that of one of the better-held molecules, so a weaker one may go sooner, and the last ones later. A method that has no value for it is given r²SCAN+rVV10's in the fates. Those and the uptakes are a freshly dosed layer's, before any co-reactant. A star marks what is bound to the surface, and ·H a molecule or ligand that has taken up a hydrogen.", "rates": {"about": "Rates are by transition-state theory, from each named method's energies on r²SCAN+rVV10's structures, with a value for each temperature. The spread is the range of the methods' logarithms. rev-vdW-DF2 and optB88-vdW are close kin, so their agreement shows little. Gases are ideal, with their translation, rigid rotation, symmetry number and spin. Calculated vibrations are r²SCAN+rVV10's harmonic ones, of the whole molecule and of the surface's light atoms that it engages. A small imaginary one counts as real, and any under 50 cm⁻¹ is raised to that. Vibrations from the clean face are r²SCAN+rVV10's harmonic ones for the same sort of state without the inhibitor, so they leave out any entropy that crowding takes. Estimated vibrations come from a rule of ours, which turns a gas's rigid motions into soft vibrations and is fitted to calculated ones, so their prefactors are only typical ones. On 919 calculated states, most of them outside that fit, it misses the free energy's thermal part by 12% on average (about 13-fold in a rate at 280 °C), and by far more with bulky ligands, so it's shifted to match a like calculated state where there is one. Every site is taken to cover 0.2 nm², to match the calculated one, to ignore its neighbours and to trap each molecule that strikes it while it's empty. Desorption follows from that by detailed balance. “At once” marks a constant over kT/h, about 10¹³ s⁻¹, where this theory fails and no spread is given. A reaction's rate is how fast an unreacted site is converted for good, if that were its only reaction. A product can fall back until its by-product leaves, or until a further step uses it up, which is assumed to take a second. Only the time that a site spends unreacted is counted, so a rate can exceed that step's. A layer's group that leaves as a molecule counts as lost only once it's in the gas. An H atom that splits off an arriving molecule on a metal is assumed not to return. The rate includes the wait for a molecule, so it can't exceed the collisions, and methods that all reach that limit may still differ on the barrier. Tunnelling, other conformers and a weakly bound molecule's free gliding are left out, so the spread isn't the whole error. These are single steps on an ideal face, and not rates of growth.", "celsius": [250, 400, 550], "pressures_Pa": {"precursor": 10, "inhibitor": 100, "co-reactant": 100}}, "surfaces": {"Pt(111)": {"is": "bare Pt(111)", "work_function_eV": {"r²SCAN+rVV10": 5.82}}, "HfO₂": {"is": "amorphous HfO₂ with 6.7 OH per nm²", "note": "This is one patch of 1.2 nm² of one glass, whose sites differ from each other and from other patches'.", "slab's_band_edges_from_the_vacuum_eV": {"r²SCAN+rVV10": {"highest_filled": -5.69, "lowest_empty": -1.4}, "HSE06-D3(BJ)": {"highest_filled": -6.39, "lowest_empty": -1.07}}}}, "precursor_on_the_clean_surfaces": {"Pt(111)": {"cell": "1.07 nm², 64 atoms before the gas, 3×3 k-points and 570 eV", "doubts": ["Some of these results are doubtful; see the notes after them."], "whole_molecule": {"held_by": "3 bonds between its Mo and the face's Pt, 2 bonds between its Cl and the face's Pt and 1 bond between its O and the face's Pt", "shortest_distances_Å": {"its Mo to the face's Pt": 2.48, "its Cl to the face's Pt": 2.33, "its O to the face's Pt": 2.1}, "its_most_stretched_bond": "Mo–Cl, by 22%", "bader_charge_of_the_bound_molecule_e": -0.21, "binding_energy_eV": {"r²SCAN+rVV10": -1.71, "rev-vdW-DF2": -1.19, "optB88-vdW": -1.2, "spread": "0.52 eV (30%)"}, "vibrations": "calculated", "desorption": {"log10_prefactor_per_second_at_400_C": 17.3, "log10_rate_constant_per_second": {"r²SCAN+rVV10": [2.1, 5.5, 7.7], "rev-vdW-DF2": [7.1, 9.4, 10.8], "optB88-vdW": [7.0, 9.3, 10.8], "spread": [5.0, 3.9, 3.1]}}}, "fastest_reaction_by_r²SCAN+rVV10_at_400_C": {"equation": "MoO₂Cl₂ → MoO₂Cl* + Cl*", "doubts": ["Some of these results are doubtful; see the notes after them."], "sort": "scission of its Mo–Cl bond", "lengths_at_its_top_Å": {"Mo–Cl, parting": 3.73}, "bader_charge_of_the_gas's_atoms_at_its_end_e": -0.18, "reaction_energy_eV": {"r²SCAN+rVV10": -1.91, "rev-vdW-DF2": -1.33, "optB88-vdW": -1.3, "spread": "0.61 eV (32%)"}, "vibrations": "calculated", "log10_prefactor_per_second_at_400_C": 13.2, "notes_on_the_results": {"doubts": ["By r²SCAN+rVV10 at 400 °C its product mostly falls back, so its rate rests on the assumed further step, and would be higher if that is quicker, as when its parts move apart on the metal or one of them desorbs.", "Another proposed path, which might be lower, came to nothing in DFT.", "One of its bonds parts where no saddle was located, so its saddle is that of another stage."]}}, "notes_on_the_results": {"doubts": ["The bound molecule has a bond far longer than in the gas (Mo–Cl, by 22%), so it's only loosely called whole.", "The program warned of the electronic state or energy of the bound molecule (unconfirmed nonmagnetic state)."]}}, "HfO₂": {"doubts": ["Some of these results are doubtful; see the notes after them."], "whole_molecule": {"held_by": "2 bonds between its Mo and the face's O, 1 bond between its O and the face's Hf, 1 hydrogen bond between its Cl and the face's H and 1 hydrogen bond between its O and the face's H", "shortest_distances_Å": {"its Mo to the face's O": 2.07, "its O to the face's Hf": 2.21, "its Cl to the face's H": 2.14}, "its_most_stretched_bond": "Mo–Cl, by 9%", "bader_charge_of_the_bound_molecule_e": -0.22, "binding_energy_eV": {"r²SCAN+rVV10": -1.92, "rev-vdW-DF2": -1.5, "optB88-vdW": -1.7, "HSE06-D3(BJ)": -1.88, "ωB97M-V": -1.86, "spread": "0.42 eV (22%)"}, "vibrations": "calculated", "desorption": {"log10_prefactor_per_second_at_400_C": 18.1, "log10_rate_constant_per_second": {"r²SCAN+rVV10": [0.8, 4.7, 7.1], "rev-vdW-DF2": [4.8, 7.8, 9.7], "optB88-vdW": [3.0, 6.4, 8.5], "HSE06-D3(BJ)": [1.3, 5.0, 7.4], "ωB97M-V": [1.4, 5.1, 7.5], "spread": [4.0, 3.1, 2.6]}}}, "fastest_reaction_by_r²SCAN+rVV10_at_400_C": {"equation": "O–H* + MoO₂Cl₂ → O–MoO₂Cl* + HCl", "doubts": ["Some of these results are doubtful; see the notes after them."], "sort": "exchange of its Cl with the face's O–H", "lengths_at_its_top_Å": {"O–H, parting": 1.37, "H–Cl, forming": 1.44, "Mo–O, forming": 1.89}, "reaction_energy_with_the_by_product_in_the_gas_eV": {"r²SCAN+rVV10": -1.02, "rev-vdW-DF2": -0.77, "optB88-vdW": -0.89, "HSE06-D3(BJ)": -1.1, "ωB97M-V": -1.01, "spread": "0.33 eV (32%)"}, "the_same_with_the_product_settled_to_a_lower_form_which_the_rates_do_not_use_eV": {"r²SCAN+rVV10": -1.22, "rev-vdW-DF2": -0.93, "optB88-vdW": -1.05, "HSE06-D3(BJ)": -1.31, "ωB97M-V": -1.21, "spread": "0.38 eV (31%)"}, "desorption_barrier_of_the_by_product_eV": {"r²SCAN+rVV10": 0.36, "rev-vdW-DF2": 0.33, "optB88-vdW": 0.36, "HSE06-D3(BJ)": 0.38, "ωB97M-V": 0.28, "spread": "0.10 eV (28%)"}, "vibrations": "calculated", "log10_prefactor_per_second_at_400_C": 12.4, "notes_on_the_results": {"doubts": ["An approximate top stands in for its transition state, so its rate is rough.", "Its top is a saddle that a separate search of ours found, and wasn't converged again here."]}}, "other_reactions": [{"equation": "MoO₂Cl₂ → MoO₂Cl* + Cl*", "doubts": ["Some of these results are doubtful; see the notes after them."], "r²SCAN+rVV10": {"reaction_energy_eV": -1.87}, "notes_on_the_results": {"doubts": ["At 400 °C its product mostly falls back.", "One of its bonds parts where no saddle was located, so its saddle is that of another stage.", "Its saddle is very loose, or another motion's."]}}, {"equation": "O–H* + MoO₂Cl₂ → O–MoOCl₂(OH)*", "doubts": ["Some of these results are doubtful; see the notes after them."], "r²SCAN+rVV10": {"reaction_energy_eV": -1.96}, "notes_on_the_results": {"doubts": ["At 400 °C its product mostly falls back.", "Its reaction energy is that of a lower form of the product, to which no way was calculated."]}}], "notes_on_the_results": {"doubts": ["D3's coefficients for Mo switch near these structures, by a step of about 0.09 eV for each such atom, so HSE06-D3(BJ)'s values are less sure."]}}}, "inhibitor_on_the_clean_surfaces": {"Pt(111)": {"cell": "1.07 nm², 64 atoms before the gas, 3×3 k-points and 570 eV", "doubts": ["Some of these results are doubtful; see the notes after them."], "whole_molecule": {"held_by": "no bond or hydrogen bond, going by distances", "shortest_distances_Å": {"its O to the face's Pt": 2.37}, "bader_charge_of_the_bound_molecule_e": 0.09, "binding_energy_eV": {"r²SCAN+rVV10": -1.49, "rev-vdW-DF2": -1.08}, "vibrations": "calculated", "desorption": {"log10_prefactor_per_second_at_400_C": 19.4, "log10_rate_constant_per_second": {"r²SCAN+rVV10": [6.0, 9.0, 10.9], "rev-vdW-DF2": [9.9, 12.1, "at once"], "optB88-vdW": [8.0, 10.6, 12.2], "spread": [3.9, 3.1, null]}}}, "fastest_reaction_by_r²SCAN+rVV10_at_400_C": {"equation": "Si(nPr)(OMe)₃ → C₆H₁₅O₃Si* + H*, by C–H scission", "doubts": ["Some of these results are doubtful; see the notes after them."], "sort": "scission of one of its C–H bonds", "lengths_at_its_top_Å": {"C–H, parting": 1.43}, "bader_charge_of_the_gas's_atoms_at_its_end_e": -0.03, "reaction_energy_eV": {"r²SCAN+rVV10": -1.65, "rev-vdW-DF2": -1.1, "optB88-vdW": -1.18, "spread": "0.55 eV (33%)"}, "vibrations": "calculated and estimated", "log10_prefactor_per_second_at_400_C": 12.8, "notes_on_the_results": {"doubts": ["By r²SCAN+rVV10 at 400 °C its H could return within a second, so its rate holds only if that H is carried off.", "Its reaction energy is that of a lower form of the product, to which no way was calculated."]}}, "other_reactions": [{"equation": "Si(nPr)(OMe)₃ → Si(nPr)(OMe)₂* + OMe*", "r²SCAN+rVV10": {"reaction_energy_eV": -0.86}, "notes_on_the_results": {"doubts": ["At 400 °C its product mostly falls back."]}}], "notes_on_the_results": {"doubts": ["The program warned of the electronic state or energy of the bound molecule (unconfirmed nonmagnetic state)."]}}, "HfO₂": {"whole_molecule": {"held_by": "1 bond between its O and the face's Hf and 1 hydrogen bond between its O and the face's H", "shortest_distances_Å": {"its O to the face's Hf": 2.37, "its O to the face's H": 1.99}, "bader_charge_of_the_bound_molecule_e": 0.01, "binding_energy_eV": {"r²SCAN+rVV10": -1.54, "rev-vdW-DF2": -1.2, "optB88-vdW": -1.58, "HSE06-D3(BJ)": -1.63, "ωB97M-V": -1.67, "spread": "0.47 eV (31%)"}, "vibrations": "calculated", "desorption": {"log10_prefactor_per_second_at_400_C": 20.4, "log10_rate_constant_per_second": {"r²SCAN+rVV10": [7.0, 10.0, 11.9], "rev-vdW-DF2": [10.3, 12.6, "at once"], "optB88-vdW": [6.7, 9.8, 11.7], "HSE06-D3(BJ)": [6.2, 9.4, 11.4], "ωB97M-V": [5.7, 9.1, 11.1], "spread": [3.5, null]}}}, "fastest_reaction_by_r²SCAN+rVV10_at_400_C": {"equation": "O–H* + Si(nPr)(OMe)₃ → O–Si(nPr)(OMe)₂* + MeOH", "sort": "exchange of its OMe with the face's O–H", "lengths_at_its_top_Å": {"O–H, parting": 1.24, "Si–O, parting": 1.88, "H–O, forming": 1.19, "Si–O, forming": 1.64}, "reaction_energy_with_the_by_product_in_the_gas_eV": {"r²SCAN+rVV10": -0.8, "rev-vdW-DF2": -0.69, "optB88-vdW": -0.84, "HSE06-D3(BJ)": -0.94, "ωB97M-V": -0.83, "spread": "0.25 eV (31%)"}, "the_same_with_the_product_settled_to_a_lower_form_which_the_rates_do_not_use_eV": {"r²SCAN+rVV10": -1.09, "rev-vdW-DF2": -0.87, "optB88-vdW": -1.13, "HSE06-D3(BJ)": -1.22, "ωB97M-V": -1.2, "spread": "0.35 eV (32%)"}, "desorption_barrier_of_the_by_product_eV": {"r²SCAN+rVV10": 1.14, "rev-vdW-DF2": 1.02, "optB88-vdW": 1.12, "HSE06-D3(BJ)": 1.05, "ωB97M-V": 1.12, "spread": "0.12 eV (11%)"}, "vibrations": "calculated", "log10_prefactor_per_second_at_400_C": 10.8}, "other_reactions": [{"equation": "Si(nPr)(OMe)₃ → Si(nPr)(OMe)₂* + OMe*, with further changes of bonds", "r²SCAN+rVV10": {"reaction_energy_eV": -1.93}, "notes_on_the_results": {"doubts": ["At 400 °C its product mostly falls back.", "Bonds other than its own changed too, and the energies include that.", "A path with a saddle 0.19 eV lower was passed over, for its poorer product or its other stages."]}}]}}, "inhibitor_layers": {"Pt(111)": {"form": "a layer of SiC₆H₁₅O₃ from Si(nPr)(OMe)₃, held by C–Pt bonds (Si(nPr)(OMe)₃ → SiC₆H₁₅O₃* + ½ H₂)", "molecules_in_the_cell": 3, "molecules_per_nm2": 1.8, "height_Å": 6.5, "bonds_to_the_face": {"C–Pt": {"for_each_molecule": 1.0, "mean_Å": 2.09}}, "share_of_the_face_hidden_from_above": 0.89, "widest_opening_from_above_Å": 1.7, "widest_opening_with_one_missing_Å": 5.9, "energy_of_adding_the_first_eV": {"rev-vdW-DF2": -0.84, "optB88-vdW": -0.96}, "loss_by_heat": {"equation": "C₆H₁₅O₃Si* → C₆H₁₄O₃Si + H*", "doubts": ["Some of these results are doubtful; see the notes after them."], "reaction_energy_with_the_by_product_in_the_gas_eV": {"r²SCAN+rVV10": 2.05, "rev-vdW-DF2": 1.7, "optB88-vdW": 1.99, "spread": "0.35 eV (17%)"}, "vibrations": "calculated", "log10_rate_per_molecule_per_second": {"r²SCAN+rVV10": [2.7, 6.7, 9.0], "rev-vdW-DF2": [6.2, 8.8, 9.8], "optB88-vdW": [3.5, 7.4, 9.5], "spread": [3.5, 2.1, 0.8]}, "notes_on_the_results": {"doubts": ["The layer is crowded, in that its weakest molecule gains 0.3 eV less than a lone one in r²SCAN+rVV10. Any one molecule's loss can relieve that, so a fast loss may only thin the layer."]}}, "loss_by_H₂": {"equation": "C₆H₁₅O₃Si* + H₂ → Si(nPr)(OMe)₃ + H*", "doubts": ["Some of these results are doubtful; see the notes after them."], "reaction_energy_with_the_by_product_in_the_gas_eV": {"r²SCAN+rVV10": 0.48, "rev-vdW-DF2": 0.29, "optB88-vdW": 0.65, "spread": "0.36 eV (75%)"}, "vibrations": "calculated", "log10_rate_per_molecule_per_second": {"r²SCAN+rVV10": [2.7, 3.1, 3.4], "rev-vdW-DF2": [1.9, 2.4, 2.8], "optB88-vdW": [1.4, 2.1, 2.5], "spread": [1.3, 1.0, 0.9]}, "notes_on_the_results": {"doubts": ["Its saddle is very loose, or another motion's.", "The layer is crowded, in that its weakest molecule gains 0.3 eV less than a lone one in r²SCAN+rVV10. Any one molecule's loss can relieve that, so a fast loss may only thin the layer."]}}}, "HfO₂": {"form": "a layer of SiC₅H₁₃O₂ from Si(nPr)(OMe)₃, held by Si–O bonds, in place of some of the face's H (Si(nPr)(OMe)₃ + H* → SiC₅H₁₃O₂* + CH₄O)", "molecules_in_the_cell": 3, "molecules_per_nm2": 2.5, "bonds_to_the_face": {"Si–O": {"for_each_molecule": 1.0, "mean_Å": 1.61}, "O–Hf": {"for_each_molecule": 0.7, "mean_Å": 2.52}}, "hydrogen_bonds": {"the face's O–H to its O": {"for_each_molecule": 0.7, "mean_Å": 1.82}}, "share_of_the_face_hidden_from_above": 0.96, "widest_opening_from_above_Å": 1.4, "widest_opening_with_one_missing_Å": 4.1, "face's_protons_left_in_the_cell": {"O–H": 5}, "energy_of_adding_the_first_eV": {"r²SCAN+rVV10": -1.0, "rev-vdW-DF2": -0.85, "optB88-vdW": -1.1, "HSE06-D3(BJ)": -1.19, "ωB97M-V": -1.07, "spread": "0.34 eV (34%)"}, "loss_by_heat": {"equation": "C₅H₁₃O₃Si* + H* → C₅H₁₄O₃Si", "doubts": ["Some of these results are doubtful; see the notes after them."], "reaction_energy_with_the_by_product_in_the_gas_eV": {"r²SCAN+rVV10": 2.25, "rev-vdW-DF2": 1.91, "optB88-vdW": 2.3, "HSE06-D3(BJ)": 2.2, "ωB97M-V": 2.36, "spread": "0.45 eV (20%)"}, "vibrations": "calculated", "log10_rate_per_molecule_per_second": {"r²SCAN+rVV10": [1.1, 5.6, 7.6], "rev-vdW-DF2": [4.3, 7.2, 8.5], "optB88-vdW": [0.5, 5.3, 7.9], "HSE06-D3(BJ)": [1.6, 5.9, 7.8], "ωB97M-V": [0.0, 4.7, 6.8], "spread": [4.3, 2.5, 1.7]}, "notes_on_the_results": {"doubts": ["A stretch of its way has no located saddle, and a higher one may lie there.", "The layer is crowded, in that its weakest molecule gains 0.5 eV less than a lone one in r²SCAN+rVV10. Any one molecule's loss can relieve that, so a fast loss may only thin the layer."]}}, "loss_by_H₂": {"equation": "C₅H₁₃O₃Si* + H₂ → C₅H₁₄O₃Si + H*", "doubts": ["Its top is the highest structure on the lowest way through all that DFT's search calculated, and may be no true saddle.", "Some of these results are doubtful; see the notes after them."], "reaction_energy_with_the_by_product_in_the_gas_eV": {"r²SCAN+rVV10": 2.75, "rev-vdW-DF2": 2.48, "optB88-vdW": 2.9, "HSE06-D3(BJ)": 2.59, "ωB97M-V": 2.76, "spread": "0.42 eV (15%)"}, "vibrations": "calculated and estimated", "log10_rate_per_molecule_per_second": {"r²SCAN+rVV10": [-14.3, -8.8, -6.2], "rev-vdW-DF2": [-12.3, -8.6, -6.3], "optB88-vdW": [-15.7, -9.7, -6.7], "HSE06-D3(BJ)": [-12.8, -8.1, -5.9], "ωB97M-V": [-14.5, -9.4, -6.9], "spread": [3.4, 1.6, 1.0]}, "notes_on_the_results": {"doubts": ["An approximate top stands in for its transition state, so its rate is rough.", "Its top has no imaginary vibration among the atoms that were moved, so it's very flat, or needs more of the face to move.", "The layer is crowded, in that its weakest molecule gains 0.5 eV less than a lone one in r²SCAN+rVV10. Any one molecule's loss can relieve that, so a fast loss may only thin the layer."]}}}}, "precursor_on_a_full_layer": {"Pt(111)": {"note": "These take the layer as given, though r²SCAN+rVV10 doesn't show it to stay at 250 or 400 or 550 °C.", "whole_molecule": {"held_by": "no bond or hydrogen bond, going by distances", "shortest_distances_Å": {"its Mo to an inhibitor's H": 3.06}, "height_of_its_Mo_above_the_undisturbed_layer's_highest_heavy_atom_Å": 0.5, "bader_charge_of_the_bound_molecule_e": -0.31, "binding_energy_eV": {"r²SCAN+rVV10": -0.59, "rev-vdW-DF2": -0.44, "optB88-vdW": -0.62, "spread": "0.18 eV (31%)"}, "vibrations": "estimated", "desorption": {"log10_prefactor_per_second_at_400_C": 16.4, "log10_rate_constant_per_second": {"r²SCAN+rVV10": [12.1, 13.1, "at once"], "rev-vdW-DF2": ["at once", "at once", "at once"], "optB88-vdW": [11.8, 12.9, "at once"]}}}}, "HfO₂": {"note": "These take the layer as given, though r²SCAN+rVV10 doesn't show it to stay at 250 or 400 or 550 °C.", "doubts": ["Some of these results are doubtful; see the notes after them."], "not_searched": ["The clean face's reaction O–H* + MoO₂Cl₂ → O–MoOCl₂(OH)* wasn't searched here."], "whole_molecule": {"held_by": "no bond or hydrogen bond, going by distances", "shortest_distances_Å": {"its Mo to an inhibitor's H": 2.92}, "height_of_its_Mo_above_the_undisturbed_layer's_highest_heavy_atom_Å": 0.9, "bader_charge_of_the_bound_molecule_e": -0.02, "binding_energy_eV": {"r²SCAN+rVV10": -0.39, "rev-vdW-DF2": -0.34, "optB88-vdW": -0.52, "HSE06-D3(BJ)": -0.49, "spread": "0.18 eV (46%)"}, "vibrations": "estimated", "desorption": {"log10_rate_constant_per_second": {"r²SCAN+rVV10": ["at once", "at once", "at once"], "rev-vdW-DF2": ["at once", "at once", "at once"], "optB88-vdW": [12.8, "at once", "at once"], "HSE06-D3(BJ)": ["at once", "at once", "at once"]}}}, "other_reactions": [{"equation": "O–[C₅H₁₃O₂Si]* + MoO₂Cl₂ → O–MoOCl₂(O[C₅H₁₃O₂Si])*, where the inhibitor's group is in square brackets", "doubts": ["Some of these results are doubtful; see the notes after them."], "notes_on_the_results": {"doubts": ["At 400 °C its product mostly falls back.", "Its saddle wasn't followed down to the reactants and the products.", "Other bonds changed too, or an inhibitor was pushed up, and the energies include that."]}}], "notes_on_the_results": {"doubts": ["D3's coefficients for Mo switch near these structures, by a step of about 0.14 eV for each such atom, so HSE06-D3(BJ)'s values are less sure."]}}}, "precursor_on_a_layer_with_one_molecule_missing": {"Pt(111)": {"note": "These take the layer as given, though r²SCAN+rVV10 doesn't show it to stay at 250 or 400 or 550 °C.", "not_searched": ["No further reaction was searched, since in the learned potential the precursor reacts freely with the face itself."], "whole_molecule": {"held_by": "bonding of its Mo to the face's Pt, bonding of its Cl to the face's Pt and bonding of its O to the face's Pt", "shortest_distances_Å": {"its Cl to the face's Pt": 2.36, "its Mo to the face's Pt": 2.47}, "height_of_its_Mo_above_the_undisturbed_layer's_highest_heavy_atom_Å": -3.1, "bader_charge_of_the_bound_molecule_e": -0.42, "binding_energy_eV": {"r²SCAN+rVV10": -2.02, "rev-vdW-DF2": -1.5, "optB88-vdW": -1.56, "spread": "0.52 eV (26%)"}, "vibrations": "estimated", "desorption": {"log10_prefactor_per_second_at_400_C": 17.4, "log10_rate_constant_per_second": {"r²SCAN+rVV10": [-1.4, 2.8, 5.4], "rev-vdW-DF2": [3.6, 6.7, 8.6], "optB88-vdW": [3.0, 6.3, 8.3], "spread": [5.0, 3.9, 3.2]}}}, "fastest_reaction_by_r²SCAN+rVV10_at_400_C": {"equation": "MoO₂Cl₂ → MoO₂Cl* + Cl*", "doubts": ["Some of these results are doubtful; see the notes after them."], "sort": "scission of its Mo–Cl bond", "lengths_at_its_top_Å": {"Mo–Cl, parting": 4.03}, "reaction_energy_eV": {"r²SCAN+rVV10": -2.34, "rev-vdW-DF2": -1.86, "optB88-vdW": -1.95, "spread": "0.48 eV (21%)"}, "vibrations": "from the clean face and estimated", "notes_on_the_results": {"doubts": ["By r²SCAN+rVV10 at 400 °C its product mostly falls back, so its rate rests on the assumed further step, and would be higher if that is quicker, as when its parts move apart on the metal or one of them desorbs.", "Its saddle wasn't followed down to the reactants and the products."]}}}, "HfO₂": {"note": "These take the layer as given, though r²SCAN+rVV10 doesn't show it to stay at 250 or 400 or 550 °C.", "doubts": ["Some of these results are doubtful; see the notes after them."], "not_searched": ["The clean face's reaction O–H* + MoO₂Cl₂ → O–MoOCl₂(OH)* wasn't searched here."], "whole_molecule": {"held_by": "bonding of its Mo to the face's O, bonding of its O to the face's Hf and hydrogen bonding of its Cl to the face's H", "shortest_distances_Å": {"its Cl to the face's H": 2.51, "its O to the face's Hf": 2.29, "its Mo to the face's O": 2.01}, "height_of_its_Mo_above_the_undisturbed_layer's_highest_heavy_atom_Å": -2.4, "bader_charge_of_the_bound_molecule_e": -0.24, "binding_energy_eV": {"r²SCAN+rVV10": -1.52, "rev-vdW-DF2": -1.27, "optB88-vdW": -1.56, "HSE06-D3(BJ)": -1.64, "ωB97M-V": -1.52, "spread": "0.37 eV (24%)"}, "vibrations": "estimated", "desorption": {"log10_prefactor_per_second_at_400_C": 17.2, "log10_rate_constant_per_second": {"r²SCAN+rVV10": [2.5, 5.8, 7.9], "rev-vdW-DF2": [5.0, 7.7, 9.4], "optB88-vdW": [2.1, 5.5, 7.6], "HSE06-D3(BJ)": [1.3, 4.9, 7.1], "ωB97M-V": [2.5, 5.8, 7.9], "spread": [3.7, 2.8, 2.3]}}}, "other_reactions": [{"equation": "O–[C₅H₁₃O₂Si]* + MoO₂Cl₂ → O–MoO₂Cl* + [C₅H₁₃O₂Si]Cl*, where the inhibitor's group is in square brackets", "doubts": ["Some of these results are doubtful; see the notes after them."], "r²SCAN+rVV10": {"reaction_energy_eV": -0.91}, "notes_on_the_results": {"doubts": ["At 400 °C its product mostly falls back.", "Other bonds changed too, or an inhibitor was pushed up, and the energies include that."]}}], "notes_on_the_results": {"doubts": ["Other bonds changed too, or an inhibitor was pushed up, and the energies include that.", "D3's coefficients for Mo switch near these structures, by a step of about 0.13 eV for each such atom, so HSE06-D3(BJ)'s values are less sure."]}}}, "comparison": {"about": "These are calculated steps on ideal slabs, and no forecast of whether or where a film grows, even where the methods agree. A rule that we built on such steps called 22 of 50 published cases of selective deposition rightly (44%), where always saying “no selectivity” gets 25. What follows comes from the same states as the rates above. The precursor's uptake is how often an empty site gains it for at least a second. Where the bound molecule stays that long, every collision is assumed to count, less any that a calculated saddle before that state turns back. Otherwise it's the collisions times the chance of its likeliest reaction that leaves its central atom there. It has a range where a product can fall back or carry that atom off, or where the whole molecule, if it ignored its neighbours, would fill most sites but leaves within a second, as the further step that uses that state up takes a second or no time. Where r²SCAN+rVV10 has a by-product leave within that second, its calculated exit is the further step, and gives no range. By our own criterion the inhibitor stays where a lone molecule takes the layer's form within 100 s at 100 Pa, and then can't return to the gas within a second. A form that loses an H to a metal, or an acidic one to a bare metallic nitride's N or a metal's adsorbed O (whose hop to the metal is assumed), stays instead unless it's over 0.2 eV uphill in free energy, with that H adsorbed or gone as H₂ at 0.1 Pa, and always where we lack the H's energy. The layer is then taken to be complete, unless heat removes one of its molecules, or takes one over the top of a scission on a metal (other than a β hydrogen's), within a second, which may only thin it, and the precursor then has no rate. Nor has it where a form that wouldn't last crosses such a top, or loses one of two fragments other than H, sooner than it returns to the gas. Otherwise, where no form stays the surface is taken to be clean, though a few molecules may still break there, and where only another form does, whose layer wasn't calculated, the precursor has no rate. A layer is full by our own cut-off on what a further molecule gains, and a missing molecule's site is as it was before the inhibitor came. Further bonds, cross-links and reactions of a molecule's leftover ligands are left out, and only a few sorts of loss were searched. A form that has given off a by-product is assumed not to return, though on a hydroxylated oxide it might, by taking a neighbouring OH's proton.", "the_inhibitor's_fate": {"Pt(111)": {"r²SCAN+rVV10": ["thins or decomposes", "thins or decomposes", "has no known fate (its layer's energies and a lone molecule's disagree)"], "rev-vdW-DF2": ["has no known fate (its layer's energies and a lone molecule's disagree)", "doesn't stay", "doesn't stay"], "optB88-vdW": ["thins or decomposes", "doesn't stay", "doesn't stay"]}, "HfO₂": {"r²SCAN+rVV10": ["thins or decomposes", "thins or decomposes", "thins or decomposes"], "rev-vdW-DF2": ["thins or decomposes", "thins or decomposes", "thins or decomposes"], "optB88-vdW": ["thins or decomposes", "thins or decomposes", "thins or decomposes"], "HSE06-D3(BJ)": ["thins or decomposes", "thins or decomposes", "thins or decomposes"], "ωB97M-V": ["stays", "thins or decomposes", "thins or decomposes"]}}, "log10_of_the_precursor's_uptake_on_Pt(111)_over_that_on_HfO₂": {"without the inhibitor": {"r²SCAN+rVV10": [-0.2, "-3.6 to 0.0", "-6.0 to 0.0"], "rev-vdW-DF2": ["-5.3 to 0.0", "-7.9 to 0.0", "-9.4 to 0.1"], "optB88-vdW": ["-5.6 to 0.0", "-8.1 to 0.0", "-9.7 to 0.0"], "spread": [5.4, 3.7]}}, "at_400_C": {"the inhibitor": "By r²SCAN+rVV10, on Pt(111) the inhibitor thins or decomposes, and on HfO₂ it thins or decomposes. On Pt(111) the layer's form lasts only if the H that it loses is carried off. On Pt(111) heat removes a better-held molecule of the layer in about 10^-7 s (C₆H₁₅O₃Si* → C₆H₁₄O₃Si + H*, +2.0 eV). What that leaves can differ from the calculated gap. On Pt(111) H₂ removes a better-held molecule of the layer in very roughly 10^-3 s (C₆H₁₅O₃Si* + H₂ → Si(nPr)(OMe)₃ + H*, +0.5 eV). What that leaves can differ from the calculated gap. On HfO₂ heat removes a better-held molecule of the layer in very roughly 10^-6 s (C₅H₁₃O₃Si* + H* → C₅H₁₄O₃Si, +2.2 eV). What that leaves can differ from the calculated gap. By rev-vdW-DF2 and optB88-vdW, on Pt(111) it doesn't stay.", "without the inhibitor": "By r²SCAN+rVV10, on Pt(111) the precursor is taken up by reacting (MoO₂Cl₂ → MoO₂Cl* + Cl*), at about 10^1 s⁻¹, or at about 10^4 s⁻¹ if that product, which can fall back, is used up at once. On Pt(111) part of that reaction's way has no calculated top, so the rate may be too high. On Pt(111) that reaction may have an easier way than the one that is given, so the rate may be too low. On HfO₂ the precursor is taken up by reacting (O–H* + MoO₂Cl₂ → O–MoO₂Cl* + HCl), at very roughly 10^4 s⁻¹. On HfO₂ the top is approximate, so the rate is rough. Its calculated uptake is left undecided between the two by all 3 methods. It's over 1 s⁻¹ on both by r²SCAN+rVV10."}}}